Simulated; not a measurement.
{"formula": "Ti3Co4Sn", "space_group": "P4/mmm", "property": "Bader charges", "method": {"name": "r²SCAN, with Bader's analysis of the density", "program": "our DFT code", "known_error": "In our tests on over 100 crystals, our DFT code's and VASP's mean charges of an element differed by 0.01 e in the median, and by about 0.3 e at most, in perchlorates, where our DFT code's match a calculation with all the electrons."}, "notes": ["Sites are numbered by element in the order of the structure's list, and are given only where an element's atoms differ by 0.05 e or more.", "A Bader charge is not an oxidation state: in a salt it's usually smaller, and in an alloy it also counts how the atoms share the space.", "Our own script averages the atoms' charges, and gives any maximum of the density on a bond between two like atoms of a non-metal or metalloid to those atoms.", "Electrons between the atoms, as in an electride, count as an atom's unless the density has a maximum there.", "The values leave out spin–orbit coupling.", "The remaining notes are on the crystal's structure and ground state.", "r²SCAN puts the magnetic metals Cr, Fe and Co too low in energy beside many of their compounds, so one that has been made can seem unstable, most of all where that element is among its competing phases.", "r²SCAN can give a metal moments that are too large, or that the real one lacks, and can choose the wrong order."], "values": {"mean_charges_e": {"Ti": 1.35, "Co": -0.98, "Sn": -0.13}, "charges_of_unlike_sites_e": {"Ti1": 1.37, "Ti2": 1.32, "Ti3": 1.35}, "mean_basin_volumes_Å3": {"Ti": 9.8, "Co": 15.5, "Sn": 18.2}}, "structure": {"cell": {"a": 4.252, "c": 6.058}, "sites": [["Ti", "1a", 0, 0, 0], ["Ti", "1b", 0, 0, 0.5], ["Ti", "1c", 0.5, 0.5, 0], ["Co", "4i", 0, 0.5, 0.2357], ["Sn", "1d", 0.5, 0.5, 0.5]], "relaxed_in": "r²SCAN", "starting_structure": "a calculated one from the Alexandria database"}, "ground_state": {"method": "r²SCAN", "program": "our DFT code", "energy_above_hull_meV_per_atom": 16, "magnetic_order": "ferromagnetic"}, "run_times": {"this_property": ["Our DFT code, r²SCAN single point with Bader charges (8 atoms, 768 k-points, spin-polarised): 74 s on 4 vCPUs (AMD EPYC)."]}}